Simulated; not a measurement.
{"formula": "TlHIF7", "space_group": "P-1", "property": "electric field gradients and quadrupole couplings", "method": {"name": "r²SCAN", "program": "dft", "known_error": "In our tests on 74 crystals, 83 quadrupole couplings of various elements lay typically 10% from the measured ones, and within 25% four times in five, though small ones can be far off."}, "notes": ["The gradients are for atoms at rest. Vzz is the tensor's principal value of largest size. A coupling is the size of eQVzz/h, for the isotope's tabulated quadrupole moment Q (Stone, IAEA, INDC(NDS)-0833, 2021). A site's number counts its element's sites in the structure's order.", "Spin–orbit coupling is left out, which can move the gradients at and beside Tl and I. In our tests it moved some heavy elements' by next to nothing, and Bi's in Bi₂Se₃ by over half.", "We haven't compared a gradient at Tl with measurement, so the known error doesn't cover it.", "Our tests had no ²H.", "The remaining notes are on the crystal's structure and ground state.", "The gap of a halide in r²SCAN is typically 25 to 35% too narrow, by our tests.", "With spin–orbit coupling a gap in r²SCAN is usually too narrow, so it needn't be nearer the real one than the gap without."], "caution": "Some of these results are doubtful; see the notes after them.", "values": {"sites": {"Tl": {"Vzz_1e21_V_per_m2": 4.76, "asymmetry": 0.85}, "H": {"Vzz_1e21_V_per_m2": 1.41, "asymmetry": 0.01, "isotope": "2H", "quadrupole_coupling_size_MHz": 0.097, "highest_NQR_line_MHz": 0.073}, "I": {"Vzz_1e21_V_per_m2": -36.1, "asymmetry": 0.04, "Vzz_axis": "towards a neighbouring F", "isotope": "127I", "quadrupole_coupling_size_MHz": 600, "highest_NQR_line_MHz": 180}, "F1": {"Vzz_1e21_V_per_m2": 6.16, "asymmetry": 0.62}, "F2": {"Vzz_1e21_V_per_m2": 17.0, "asymmetry": 0.12}, "F3": {"Vzz_1e21_V_per_m2": 16.6, "asymmetry": 0.12}, "F4": {"Vzz_1e21_V_per_m2": 13.9, "asymmetry": 0.08}, "F5": {"Vzz_1e21_V_per_m2": 16.6, "asymmetry": 0.15}, "F6": {"Vzz_1e21_V_per_m2": 23.2, "asymmetry": 0.03}, "F7": {"Vzz_1e21_V_per_m2": 17.2, "asymmetry": 0.1}}}, "structure": {"cell": {"a": 5.117, "b": 7.998, "c": 8.226, "alpha": 109.55, "beta": 104.88, "gamma": 92.29}, "sites": [["Tl", "2i", 0.1761, 0.3355, 0.2499], ["H", "2i", 0.1865, 0.7099, 0.5529], ["I", "2i", 0.3107, 0.1507, 0.745], ["F", "2i", 0.0525, 0.835, 0.5312], ["F", "2i", 0.117, 0.34, 0.8517], ["F", "2i", 0.2208, 0.0333, 0.8986], ["F", "2i", 0.2796, 0.6063, 0.5815], ["F", "2i", 0.3983, 0.9943, 0.2882], ["F", "2i", 0.4225, 0.7256, 0.0392], ["F", "2i", 0.4946, 0.3154, 0.672]], "relaxed_in": "r²SCAN", "starting_structure": "a guess, made by putting other elements into another crystal's structure, and relaxing or resizing it with learned potentials"}, "ground_state": {"method": "r²SCAN", "program": "dft", "energy_above_hull_meV_per_atom": 0, "magnetic_order": "none"}, "notes_on_the_results": {"notes": ["By Löwdin's projections, I's p orbital along the axis of Vzz holds 0.91 electrons, and the two across it 0.71 each on average. These counts move charge from anions to cations, so they compare only between sites with like neighbours, and to about 0.03 electron. In our tests an imbalance of under 0.2 electron followed the gradient poorly.", "Where the asymmetry is near 1, Vzz's sign and axis say little."]}, "run_times": {"this_property": ["r²SCAN single point with electric field gradients (20 atoms, 144 k-points): 28 s on 16 vCPUs (Intel Xeon).", "r²SCAN single point (20 atoms, 144 k-points): 25 s on 16 vCPUs (Intel Xeon).", "Together these used 14 vCPU-minutes."]}}